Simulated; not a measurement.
{"formula": "CaPt2Sn2", "space_group": "P4/nmm", "property": "plasma frequency and Fermi velocity", "method": {"name": "r²SCAN", "program": "The DFT code and BoltzTraP2 26.3.1", "known_error": "In our tests on 28 metals, its plasma frequencies missed the measured ones by 13% in the median and were mostly too high, most of all in the magnets Fe and FeSn, at 1.7 and 2.6 times the measured."}, "notes": ["BoltzTraP2 interpolated the bands from 594 irreducible k-points. The sums over the Fermi surface are at 300 K, without spin–orbit coupling. The plasma frequency is Drude's, unscreened. All electrons are taken to have one mean free path λ, which isn't calculated. Correlations that make electrons heavier are left out."], "caution": "The crystal's structure or ground state is in some doubt; see the notes after the results.", "values": {"plasma_frequency_eV": 4.96, "rms_fermi_velocity_1e5_m_per_s": 7.23, "resistivity_times_mean_free_path_1e-16_ohm_m2": 14.8, "lowest_plasma_frequency_eV": 3.1, "highest_plasma_frequency_eV": 5.66, "resistivity_times_mean_free_path_along_best_axis_1e-16_ohm_m2": 11.1, "resistivity_times_mean_free_path_along_worst_axis_1e-16_ohm_m2": 43.8}, "structure": {"origin_choice": 2, "cell": {"a": 4.557, "c": 10.754}, "sites": [["Ca", "2c", 0.25, 0.25, 0.2406], ["Pt", "2a", 0.75, 0.25, 0], ["Pt", "2c", 0.25, 0.25, 0.631], ["Sn", "2b", 0.75, 0.25, 0.5], ["Sn", "2c", 0.25, 0.25, 0.8728]], "relaxed_in": "r²SCAN", "starting_structure": "a calculated one from the Alexandria database"}, "ground_state": {"method": "r²SCAN", "program": "dft", "energy_above_hull_meV_per_atom": 51, "magnetic_order": "none"}, "notes_on_the_results": {"notes": ["The plasma frequency is 5.66 eV in the ab plane and 3.10 along c, with a root mean square of 4.96. On their own k-mesh, these sums have 0.40 states per eV and atom at the Fermi level.", "The resistivity times λ is 11.1 × 10⁻¹⁶ Ω m² in the ab plane and 43.8 along c, with a harmonic mean of 14.8.", "The remaining notes are on the crystal's structure and ground state.", "Another structure of this formula, one built by analogy with a form of CaPt₂Ge₂, in space group P2_1/m, lies 13 meV per atom below the crystal."]}, "run_times": {"this_property": ["r²SCAN single point with band energies (10 atoms, 196 k-points, bands at 40 k-points): 23 s on 4 vCPUs (Intel Xeon).", "r²SCAN single point with band energies, 6 runs (10 atoms, 196 k-points): from 10 s (bands at 228 k-points) to 49 s (bands at 320 k-points) on 16 vCPUs (Intel Xeon), summing to 2.6 min.", "BoltzTraP2, band interpolation and Boltzmann transport, 4 runs (10 atoms, 7 bands): from 5 s (40 irreducible k-points) to 13 s (594 irreducible k-points) on 4 vCPUs (Intel Xeon), summing to 39 s.", "Together these used 46 vCPU-minutes."]}}